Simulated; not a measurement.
{"formula": "Ba2ZrTiO6", "space_group": "Fm-3m", "property": "phonon spectrum", "method": {"name": "harmonic phonons by finite displacements in r²SCAN", "program": "The DFT code for the forces and phonopy 4.13 for the interpolation, with our own scripts for the force constants and sums", "known_error": "In our tests of r²SCAN on insulators without moments, the highest optical frequency at Γ, without any longitudinal shift, was typically 1.3% from the measured one (91 crystals) and the entropy at 298 K 1.2% (62), with nine in ten within about 6 and 4%, but one soft polar mode was 30% too low."}, "notes": ["The force constants are from frozen waves at 6 distinct wavevectors, on a superlattice that is at least 16 Å across.", "The LO–TO splitting is from Born charges and ε∞ found by perturbation theory with r²SCAN.", "The sums over the modes are given whether or not the crystal survives to each temperature, and leave out anharmonicity and thermal expansion.", "An instability between the calculated wavevectors could be missed, as could a weak one to a uniform strain.", "The Debye temperature is that of a Debye spectrum with the same mean frequency, and can lie far from the usual one, which rests on the sound waves.", "The dispersion's lines are in the reciprocal axes of the conventional cell, and run from Γ up to the wave that doubles the primitive cell. A point with * is interpolated, which is least sure for the lowest branches, and can make a real mode imaginary. At ζ = 0 the longitudinal modes have their shift for that direction.", "The remaining notes are on the crystal's structure and ground state.", "The gap in r²SCAN is typically 20 to 30% too narrow, by our tests."], "values": {"has_imaginary_modes": false, "highest_frequency_cm-1": 779, "optical_frequencies_at_gamma_cm-1": [120, 120, 120, 121, 121, 121, 132, 132, 132, 152, 152, 152, 252, 252, 252, 348, 348, 348, 404, 404, 404, 457, 457, 478, 478, 478, 779], "frequencies_at_zone_boundary_cm-1": {"L": [93, 93, 98, 98, 100, 101, 181, 181, 197, 197, 200, 217, 236, 252, 252, 273, 289, 289, 338, 338, 362, 362, 439, 449, 449, 466, 485, 485, 737, 737], "X": [97, 97, 97, 98, 98, 124, 125, 125, 144, 159, 197, 197, 247, 248, 248, 288, 292, 292, 336, 336, 388, 388, 392, 447, 458, 458, 474, 497, 689, 747]}, "dispersion_cm-1": {"(ζ, 0, 0)": {"ζ = 0": [0, 0, 0, 120, 120, 120, 121, 121, 132, 132, 132, 150, 152, 152, 252, 252, 252, 339, 348, 348, 404, 404, 404, 442, 457, 457, 478, 478, 681, 779], "ζ = 1/2": [67, 67, 108, 108, 109, 113, 142, 142, 146, 165, 165, 190, 190, 200, 259, 272, 276, 276, 344, 344, 397, 397, 427, 433, 465, 468, 468, 474, 689, 766], "ζ = 1": [97, 97, 97, 98, 98, 124, 125, 125, 144, 159, 197, 197, 247, 248, 248, 288, 292, 292, 336, 336, 388, 388, 392, 447, 458, 458, 474, 497, 689, 747]}, "(ζ, ζ, 0)": {"ζ = 0": [0, 0, 0, 120, 120, 120, 121, 121, 132, 132, 132, 150, 152, 152, 252, 252, 252, 339, 348, 348, 404, 404, 404, 442, 457, 457, 478, 478, 681, 779], "ζ = 1/2": [80, 82, 96, 102, 110, 114, 135, 182, 193, 194, 198, 210, 222, 232, 261, 268, 289, 308, 319, 338, 369, 379, 437, 444, 453, 468, 475, 488, 713, 749], "ζ = 1": [97, 97, 97, 98, 98, 124, 125, 125, 144, 159, 197, 197, 247, 248, 248, 288, 292, 292, 336, 336, 388, 388, 392, 447, 458, 458, 474, 497, 689, 747]}, "(ζ, ζ, ζ)": {"ζ = 0": [0, 0, 0, 120, 120, 120, 121, 121, 132, 132, 132, 150, 152, 152, 252, 252, 252, 339, 348, 348, 404, 404, 404, 442, 457, 457, 478, 478, 681, 779], "ζ = 1/4*": [61, 61, 101, 109, 114, 114, 159, 159, 160, 165, 169, 169, 191, 191, 242, 283, 283, 320, 326, 326, 394, 394, 421, 451, 451, 457, 482, 482, 688, 771], "ζ = 1/2": [93, 93, 98, 98, 100, 101, 181, 181, 197, 197, 200, 217, 236, 252, 252, 273, 289, 289, 338, 338, 362, 362, 439, 449, 449, 466, 485, 485, 737, 737]}}, "density_of_states": {"bin_width_cm-1": 40, "percent_of_modes": [0, 2, 18, 5, 11, 10, 7, 7, 7, 6, 5, 12, 4, 0, 0, 0, 0, 3, 3, 1]}, "mean_frequency_cm-1": 295, "mean_frequency_by_element_cm-1": {"Ba": 110, "Zr": 221, "Ti": 288, "O": 370}, "debye_temperature_of_the_mean_frequency_K": 566, "widest_gap_cm-1": 183, "branch_groups": [{"branches": 28, "range_cm-1": [0, 497], "kinetic_energy_percent": {"O": 57, "Ba": 21, "Zr": 11, "Ti": 11}}, {"branches": 2, "range_cm-1": [680, 779], "kinetic_energy_percent": {"O": 95}}], "zero_point_energy_meV_per_atom": 54.9, "vibrational_free_energy_meV_per_atom": {"50 K": 55, "100 K": 53, "200 K": 41, "298 K": 22, "600 K": -77, "1000 K": -266}, "vibrational_entropy_J_per_K_mol_atoms": {"50 K": 1.6, "100 K": 6.1, "200 K": 15.5, "298 K": 23.1, "600 K": 38.8, "1000 K": 51.1}, "isochoric_heat_capacity_J_per_K_mol_atoms": {"50 K": 3.8, "100 K": 9.8, "200 K": 17.3, "298 K": 20.6, "600 K": 23.6, "1000 K": 24.5}, "isochoric_specific_heat_at_298_K_J_per_g_K": 0.404, "mean_on_site_force_constant_N_per_m": {"Ba": 115, "Zr": 325, "Ti": 279, "O": 154}, "rms_displacement_along_one_axis_at_298_K_Å": {"Ba": 0.075, "Zr": 0.058, "Ti": 0.066, "O": 0.082}, "rms_displacement_along_one_axis_at_0_K_Å": {"Ba": 0.035, "Zr": 0.032, "Ti": 0.039, "O": 0.059}}, "structure": {"cell": {"a": 8.191}, "sites": [["Ba", "8c", 0.25, 0.25, 0.25], ["Zr", "4a", 0, 0, 0], ["Ti", "4b", 0.5, 0.5, 0.5], ["O", "24e", 0.2573, 0, 0]], "relaxed_in": "r²SCAN", "starting_structure": "a calculated one from the Open Quantum Materials Database"}, "ground_state": {"method": "r²SCAN", "program": "dft", "energy_above_hull_meV_per_atom": 1, "magnetic_order": "none"}, "notes_on_the_results": {"notes": ["The optical frequencies at Γ are without the shift of the longitudinal modes, which takes none above the highest.", "The zone's boundary is listed only where a wave doubles the cell. The softest mode there has 88% of its kinetic energy on Ba and 10% on Zr, and moves the atoms mostly across the wavevector. Ba moves furthest."]}, "run_times": {"this_property": ["r²SCAN single point, 5 runs (10 atoms, 128 k-points): 8 to 22 s each on 4 vCPUs (AMD EPYC), summing to 93 s.", "r²SCAN single point, 20 runs: from 8 s (20 atoms, 64 k-points) to 28 s (40 atoms, 32 k-points) on 16 vCPUs, summing to 6.0 min.", "r²SCAN DFPT permittivity and Born charges with their ground state (10 atoms, 5×5×5 k-mesh, further k-points of its own for the field's response): 17 s on 4 vCPUs (AMD EPYC).", "phonopy, phonon spectrum and thermal properties from given force constants (10 atoms): 3 s on 4 vCPUs (AMD EPYC).", "phonopy, phonon density of states from given force constants (10 atoms): 4 s on 4 vCPUs (AMD EPYC).", "phonopy, phonon dispersion from given force constants (10 atoms): 2 s on 4 vCPUs (AMD EPYC).", "Together these used 1.7 vCPU-hours."]}}